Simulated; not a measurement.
{"formula": "BaCuInS3", "space_group": "Cmcm", "property": "spin–orbit splittings at the band edges", "method": {"name": "r²SCAN with spin–orbit coupling", "program": "dft", "known_error": "In our tests on 11 semiconductors with no atom heavier than tellurium, r²SCAN's split-off energies were typically 5% under the measured ones (in Carrier and Wei, arXiv:cond-mat/0403409), while its gaps are usually too narrow, and its spin splittings have had only one test against measurement (Sakano et al., arXiv:1205.3005)."}, "notes": ["The bands, and so the gap, were made self-consistent with spin–orbit coupling, with no atom moved.", "The crystal has an inversion, which with time reversal keeps every level twofold, so no band's spins are split.", "Coordinates of k are in the reciprocal axes of the conventional cell.", "The remaining notes are on the crystal's structure and ground state.", "r²SCAN puts Cu's and Ag's filled d levels too high, so such a compound's gap is typically 0.6 to 1.1 eV too narrow, and can close."], "values": {"r²SCAN_gap_without_the_coupling_eV": 0.69, "r²SCAN_gap_with_the_coupling_eV": 0.69, "valence_top_at": "near k = (0, 0.33, 0)", "conduction_bottom_at": "Γ", "valence_spin_splitting_meV": 0, "valence_spin_splitting_coefficient_α_eV_Å": 0, "conduction_spin_splitting_meV": 0, "conduction_spin_splitting_coefficient_α_eV_Å": 0}, "structure": {"cell": {"a": 3.962, "b": 13.2, "c": 10.195}, "sites": [["Ba", "4c", 0, 0.2548, 0.25], ["Cu", "4c", 0, 0.5375, 0.25], ["In", "4a", 0, 0, 0], ["S", "4c", 0, 0.9388, 0.25], ["S", "8f", 0, 0.3712, 0.5538]], "relaxed_in": "r²SCAN", "starting_structure": "a calculated one from the Alexandria database"}, "ground_state": {"method": "r²SCAN", "program": "dft", "energy_above_hull_meV_per_atom": 46, "magnetic_order": "none"}, "notes_on_the_results": {"notes": ["Without the coupling, neither edge is a threefold level that lies clear of the other bands, so no split-off energy is given."]}, "run_times": {"this_property": ["r²SCAN+SOC single point with band energies (12 atoms, 81 k-points, with a search for the band edges over many further k-points): 17 s on 16 vCPUs (AMD EPYC)."]}}